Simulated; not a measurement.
{"formula": "Y4AuC2Bi", "space_group": "P-6m2", "property": "band gap", "method": {"name": "HSE06, without phonons or spin–orbit coupling", "program": "dft", "known_error": "In our tests HSE06 closed several narrow gaps, of up to 0.3 eV, and an optical one of 0.75 eV. A zero can also be false where the real crystal has a lower symmetry."}, "caution": "The crystal's structure or ground state is in some doubt; see the notes after the results.", "values": {"band_gap_eV": 0.0}, "structure": {"cell": {"a": 3.686, "c": 14.798}, "sites": [["Y", "2g", 0, 0, 0.3247], ["Y", "2h", "1/3", "2/3", 0.1455], ["Au", "1a", 0, 0, 0], ["C", "2i", "2/3", "1/3", 0.2393], ["Bi", "1d", "1/3", "2/3", 0.5]], "relaxed_in": "r²SCAN", "starting_structure": "a calculated one from the Open Quantum Materials Database"}, "ground_state": {"method": "r²SCAN", "program": "dft", "energy_above_hull_meV_per_atom": 70, "band_gap_eV": 0.0, "band_gap_with_spin_orbit_eV": 0.0, "magnetic_order": "ferromagnetic", "kind_of_order_is_decided_in_this_method": false}, "notes_on_the_results": {"notes": ["Neither spin has a gap at the Fermi level in HSE06.", "The remaining notes are on the crystal's structure and ground state.", "The magnetic order is undecided, since a rougher run with opposed spins, which are slight within the atomic spheres, ended near or below parallel spins and wasn't followed up. DFT often gives a metal weak moments that the real one lacks, so this one's may not be real."]}, "run_times": {"this_property": ["HSE06 single point with band energies (8 atoms, 128 k-points, bands at 6 k-points, spin-polarised): 1.9 min on 16 vCPUs (AMD EPYC)."]}}